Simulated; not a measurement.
{"formula": "La2HfCo9", "space_group": "R-3m", "property": "orbital make-up of the electronic states", "method": {"name": "r²SCAN, with Löwdin's projections of the states", "program": "our DFT code", "known_error": "In our tests on 61 crystals, our DFT code and VASP agreed within 0.05 eV on a centre and 1 point on a share nine times in ten, but another choice of orbitals often changes a share by 10 to 60% of itself, and typically moves a centre by 0.1 eV, or by 0.3 for an early metal's d and 0.7 for a metal's p."}, "notes": ["Our DFT code projects the states on free atoms' orbitals, made orthogonal by Löwdin's method, and our own script averages over energy, so counts and shares are approximate.", "A shell's centre is the mean energy of the middle 80% of its filled states, over all its element's atoms, and its marks are the means around their 10% and 90% points. Its count includes its share of the bonds, so a formally empty shell has one too.", "Energies are from the Fermi level, and states are counted down to −12 eV, or −17 for La 5d and Hf 5d. A shell may have gaps between its marks, so its centre is a mean and needn't be a level. Weight in a distant band can pull a mark far out, and the centre too.", "Densities of states are of both spins, and are converged to about 5%, except beside narrow peaks and in dips. Those at the Fermi level are averaged over about 0.1 eV, so beside a steep edge they take in its tail.", "The rest of the states lies in shells that aren't named, such as most elements' outer s, or in no orbital, as between the atoms. Most metals' empty p shells aren't projected on, so their neighbours' counts and shares take in part of that weight.", "The d shell of La is wide enough to take in part of the neighbours' states, so its weight in the filled states and at the Fermi level can be too high.", "The f shell of La is empty in the free atom, so its count is mixed in from other states, and its weight in the filled states and at the Fermi level depends much on the projection.", "These states are calculated without spin–orbit coupling, which would split Hf 5d.", "The remaining notes are on the crystal's structure and ground state.", "r²SCAN puts the magnetic metals Cr, Fe and Co too low in energy beside many of their compounds, so one that has been made can seem unstable, most of all where that element is among its competing phases.", "r²SCAN can give a metal moments that are too large, or that the real one lacks, and can choose the wrong order."], "values": {"filled_shells": {"La 5d": {"electrons_per_atom": 2.7, "centre_eV": -2.54, "lower_mark_eV": -4.9, "upper_mark_eV": -0.7}, "La 4f": {"electrons_per_atom": 0.3, "centre_eV": -1.55, "lower_mark_eV": -3.4, "upper_mark_eV": -0.3}, "Hf 5d": {"electrons_per_atom": 3.0, "centre_eV": -2.77, "lower_mark_eV": -5.1, "upper_mark_eV": -0.5}, "Co 3d": {"electrons_per_atom": 7.8, "centre_eV": -2.44, "lower_mark_eV": -4.2, "upper_mark_eV": -0.8}}, "states_at_the_fermi_level_per_eV_per_atom": 0.93, "mean_states_per_eV_per_atom_in_ranges_from_the_fermi_level": {"−1.5 to 0 eV": 1.13, "−0.3 to 0 eV": 0.98, "0 to 0.3 eV": 0.91, "0 to 1.5 eV": 0.99}, "shares_at_the_fermi_level_percent": {"Co 3d": 75, "La 5d": 7, "Hf 5d": 5, "La 4f": 2, "the rest": 11}, "states_at_the_fermi_level_per_eV_per_atom_of_its_element": {"La 5d": 0.38, "La 4f": 0.11, "Hf 5d": 0.57, "Co 3d": 0.92}}, "structure": {"cell": {"a": 4.834, "c": 26.263}, "sites": [["La", "6c", 0, 0, 0.1388], ["Hf", "3a", 0, 0, 0], ["Co", "3b", 0, 0, 0.5], ["Co", "6c", 0, 0, 0.329], ["Co", "18h", 0.1627, 0.8373, 0.4085]], "relaxed_in": "r²SCAN", "starting_structure": "a calculated one from the Alexandria database"}, "ground_state": {"method": "r²SCAN", "program": "our DFT code", "energy_above_hull_meV_per_atom": 149, "magnetic_order": "ferromagnetic"}, "notes_on_the_results": {"notes": ["Within 1.5 eV of the Fermi level the density of states, per eV and atom and averaged over about 0.1 eV, is highest (1.58) at −1.40 eV. Within 1.5 eV of the Fermi level it is lowest (0.83) at +1.10 eV."]}, "run_times": {"this_property": ["Our DFT code, r²SCAN single point with density of states (12 atoms, 9×9×9 k-mesh, 16×16×16 k-mesh for the density of states, spin-polarised): 2.5 min on 16 vCPUs (Intel Xeon)."]}}